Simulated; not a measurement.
{"formula": "YMnO4", "space_group": "I4_1/amd", "property": "orbital make-up of the electronic states", "method": {"name": "r²SCAN+U (U = 1.7 eV on Mn), with Löwdin's projections of the states", "program": "our DFT code", "known_error": "In our tests on eleven compounds of Cr to Ni, VASP's U, which acts on other orbitals than our DFT code's, gave the d states 1 to 9 points more of the valence edge, in one made the lowest empty state another band's, and moved the d states' centre up by up to 0.4 eV and the anion's p down by up to 0.6 in the five where those were compared, while another choice of orbitals often changes a share by 10 to 60% of itself."}, "notes": ["Our DFT code projects the states on free atoms' orbitals, made orthogonal by Löwdin's method, and our own script averages over energy, so counts and shares are approximate.", "A shell's centre is the mean energy of the middle 80% of its filled states, over all its element's atoms, and its marks are the means around their 10% and 90% points. Its count includes its share of the bonds, so a formally empty shell has one too.", "What a shell has below the lowest energy that is counted, as in the 2s bands of N, O and F, is left out, so its count can be short.", "Energies are from the valence-band top, and states are counted down to −12 eV. A shell may have gaps between its marks, so its centre is a mean and needn't be a level. Weight in a distant band can pull a mark far out, and the centre too.", "The U lowers the filled states of the shell that it acts on and raises the empty ones, so these figures depend on its size.", "The shares of the highest filled and the lowest empty state are means over any states that are degenerate with them. Those within 0.3 eV can differ, since a flatter band nearby can outweigh that state.", "The rest of the states lies in shells that aren't named, such as most elements' outer s, or in no orbital, as between the atoms. Most metals' empty p shells aren't projected on, so their neighbours' counts and shares take in part of that weight.", "The d shell of Y is wide enough to take in part of the neighbours' states, so its weight in the filled states can be too high.", "The remaining notes are on the crystal's structure and ground state.", "In our tests on oxides, the gap in r²SCAN with a U missed measured ones by 0.5 eV on average, and was about as often too wide as too narrow.", "r²SCAN+U can choose the wrong magnetic order, or give one to a crystal that really has none."], "caution": "The crystal's structure or ground state is in some doubt; see the notes after the results.", "values": {"filled_shells": {"Y 4d": {"electrons_per_atom": 1.1, "centre_eV": -3.61, "lower_mark_eV": -5.3, "upper_mark_eV": -1.6}, "Mn 3d": {"electrons_per_atom": 4.8, "centre_eV": -4.42, "lower_mark_eV": -5.8, "upper_mark_eV": -0.9}, "O 2p": {"electrons_per_atom": 4.8, "centre_eV": -3.05, "lower_mark_eV": -5.1, "upper_mark_eV": -1.1}}, "shares_within_0.3_eV_of_the_valence_band_top_percent": {"O 2p": 67, "Mn 3d": 29, "Y 4d": 2, "the rest": 2}, "shares_within_0.3_eV_of_the_conduction_band_bottom_percent": {"Mn 3d": 53, "O 2p": 40, "Y 4d": 2, "the rest": 5}, "shares_of_the_highest_filled_state_percent": {"O 2p": 69, "Mn 3d": 28, "Y 4d": 1, "the rest": 1}, "shares_of_the_lowest_empty_state_percent": {"Mn 3d": 55, "O 2p": 36, "Y 4d": 3, "the rest": 6}}, "structure": {"origin_choice": 2, "cell": {"a": 7.105, "c": 6.214}, "sites": [["Y", "4a", 0, 0.75, 0.125], ["Mn", "4b", 0, 0.25, 0.375], ["O", "16h", 0, 0.069, 0.1993]], "relaxed_in": "r²SCAN+U (U = 1.7 eV on Mn)", "starting_structure": "a calculated one from the Alexandria database"}, "ground_state": {"method": "r²SCAN+U", "program": "our DFT code", "energy_above_hull_meV_per_atom": 133, "magnetic_order": "antiferromagnetic"}, "notes_on_the_results": {"notes": ["The remaining notes are on the crystal's structure and ground state.", "In rougher runs, whose k-points may differ, another magnetic order lies only 1.4 meV per Mn above the one that is given, and has a gap in r²SCAN+U that is about 0.4 eV narrower.", "The electrons with a U may settle in several states, and this is the lowest that a search found in this cell."]}, "run_times": {"this_property": ["Our DFT code, r²SCAN+U single point with density of states (12 atoms, 6×6×6 k-mesh, 12×12×12 k-mesh for the density of states, spin-polarised): 42 s on 16 vCPUs (AMD EPYC)."]}}